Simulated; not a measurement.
{"formula": "Zr4NiGa", "space_group": "I422", "property": "orbital make-up of the electronic states", "method": {"name": "r²SCAN, with Löwdin's projections of the states", "program": "our DFT code", "known_error": "In our tests on 61 crystals, our DFT code and VASP agreed within 0.05 eV on a centre and 1 point on a share nine times in ten, but another choice of orbitals often changes a share by 10 to 60% of itself, and typically moves a centre by 0.1 eV, or by 0.3 for an early metal's d and 0.7 for a metal's p."}, "notes": ["Our DFT code projects the states on free atoms' orbitals, made orthogonal by Löwdin's method, and our own script averages over energy, so counts and shares are approximate.", "A shell's centre is the mean energy of the middle 80% of its filled states, over all its element's atoms, and its marks are the means around their 10% and 90% points. Its count includes its share of the bonds, so a formally empty shell has one too.", "Energies are from the Fermi level, and states are counted down to −12 eV, or −17 for Zr 4d, Ga 4s and Ga 4p. A shell may have gaps between its marks, so its centre is a mean and needn't be a level. Weight in a distant band can pull a mark far out, and the centre too.", "Densities of states are of both spins, and are converged to about 5%, except beside narrow peaks and in dips. Those at the Fermi level are averaged over about 0.1 eV, so beside a steep edge they take in its tail.", "The rest of the states lies in shells that aren't named, such as most elements' outer s, or in no orbital, as between the atoms. Most metals' empty p shells aren't projected on, so their neighbours' counts and shares take in part of that weight."], "caution": "The crystal's structure or ground state is in some doubt; see the notes after the results.", "values": {"filled_shells": {"Zr 4d": {"electrons_per_atom": 3.1, "centre_eV": -1.38, "lower_mark_eV": -3.5, "upper_mark_eV": -0.3}, "Ni 3d": {"electrons_per_atom": 8.8, "centre_eV": -2.18, "lower_mark_eV": -2.9, "upper_mark_eV": -1.0}, "Ga 4s": {"electrons_per_atom": 1.2, "centre_eV": -6.85, "lower_mark_eV": -7.7, "upper_mark_eV": -3.1}, "Ga 4p": {"electrons_per_atom": 2.6, "centre_eV": -2.33, "lower_mark_eV": -4.3, "upper_mark_eV": -0.5}}, "states_at_the_fermi_level_per_eV_per_atom": 1.13, "mean_states_per_eV_per_atom_in_ranges_from_the_fermi_level": {"−1.5 to 0 eV": 1.22, "−0.3 to 0 eV": 0.9, "0 to 0.3 eV": 1.08, "0 to 1.5 eV": 0.84}, "shares_at_the_fermi_level_percent": {"Zr 4d": 74, "Ni 3d": 9, "Ga 4p": 5, "the rest": 12}, "states_at_the_fermi_level_per_eV_per_atom_of_its_element": {"Zr 4d": 1.25, "Ni 3d": 0.6, "Ga 4s": 0.026, "Ga 4p": 0.36}}, "structure": {"cell": {"a": 6.713, "c": 5.14}, "sites": [["Zr", "8j", 0.3421, 0.8421, 0.25], ["Ni", "2a", 0, 0, 0], ["Ga", "2b", 0, 0, 0.5]], "relaxed_in": "r²SCAN", "starting_structure": "a calculated one from the Alexandria database"}, "ground_state": {"method": "r²SCAN", "program": "our DFT code", "energy_above_hull_meV_per_atom": 41, "magnetic_order": "none"}, "notes_on_the_results": {"notes": ["Within 1.5 eV of the Fermi level the density of states, per eV and atom and averaged over about 0.1 eV, is highest (1.68) at −0.90 eV. It stays above half of that from −1.28 to +0.78 eV. Within 1.5 eV of the Fermi level it is lowest (0.54) at +1.00 eV.", "The remaining notes are on the crystal's structure and ground state.", "Another structure of this formula, one from Alexandria in space group P4/mcc, lies 13 meV per atom below the crystal."]}, "run_times": {"this_property": ["Our DFT code, r²SCAN single point with density of states (6 atoms, 9×9×9 k-mesh, 16×16×16 k-mesh for the density of states): 21 s on 16 vCPUs (AMD EPYC)."]}}